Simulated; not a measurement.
{"material": "amorphous Ta₂O₅", "defect": "interstitial Mg", "method": "These results are calculated by density functional theory, in the hybrid HSE06 unless a key names another functional. The film is modelled by 6 periodic cells, with no surface, which were chosen from 8 for a low energy and a wide gap. First the learned potential PET-MAD-S 1.6 quenched them from the melt at about 70 K/ps, with springs to keep hot anions from pairing. r²SCAN then aged each by keeping whichever of over 100 local disturbances lowered it, and r²SCAN+rVV10 relaxed it to zero stress. Plain r²SCAN then relaxed its atoms once more. Each site is a random hollow of a cell. The film only relaxes about the defect, and isn't melted or annealed with it, so an impurity that was there during growth may be bonded otherwise. The search can move the defect by a bond or more, and to another place at each charge. Our plane-wave PAW DFT code relaxed each charge at fixed volume and spin, first in r²SCAN (500 eV) from distorted starts and from the neighbouring charges' structures, and then in HSE06 (450 eV) from the best of those, at Γ. Spin–orbit coupling and zero-point motion are left out. Charged cells have Kumagai and Oba's correction, and vertical levels that of Gake et al., both in our own code, with the film's dielectric constants from perturbation theory in r²SCAN, at Γ in one to three of its cells.", "known_error": "In our tests, mostly on vacancies, H and main-group guests in oxides and nitrides, a site's thermodynamic level in HSE06 moved by 0.05 eV in VASP at the same structures (root mean square), by 0.2 in a cell four times as large, and by 0.2 with 60% more starts, which moved a mean of six sites by 0.1. Most hardly moved, and a few by 1 eV or more. Those starts moved HSE06's vertical levels by 0.4 eV, and formation energies in both HSE06 and r²SCAN by 0.2, apart from two sites in Si₃N₄. Where we compared them, HSE06's gaps of such cells lay from about 1.5 eV under measured ones (SiO₂ and AlN) to about 1 over (Nb₂O₅), so whether a level near an edge is in a real film's gap isn't settled.", "check_against_measurements": "In HSE06, eleven vertical levels in amorphous oxides were 0.9 eV from measured absorption, photoemission and detrapping energies (root mean square), which misses our bar of 0.6, though an absorption also has the attraction that these leave out. The error in a change was 1.2 eV, against 2.1 for predicting none. HSE06's thermodynamic levels in two silicate glasses failed against redox potentials in melts: under 80% of pairs were in order, and changes were worse than predicting none. A melt compensates each charge and these cells don't, and the errors follow the defect's charge, by about 1 eV for each unit.", "definitions": "A level is the Fermi level at which two relaxed charges are equal in energy, whatever barrier lies between them. A vertical level keeps the atoms of its first charge, and has no attraction between electron and hole. Each method's edges are its own highest filled and lowest empty levels of the same cell with nothing added. They can be tail states, and they and the film's own traps can lie on the miscoordinated atoms that a fast quench leaves. U is the level at which a charge gains an electron less that at which it loses one. It is given only at sites where every carrier is on or beside the defect, and the spin on the Mg changes in both steps with no bond between anions made or broken, so its mean needn't be the difference of the mean levels. A carrier counts as spread if under about half of it lies in a sphere of 15 atoms' volume. So small a cell can't hold a shallow, hydrogen-like state. A state with no unpaired electron is spin-restricted. Each method has its own state of each charge, which is the lowest that it found, except that one with a spread carrier has to be 0.7 eV lower to count, and one with a carrier trapped elsewhere 0.5 eV. Charges that weren't tried can be lower, as the film itself can trap further carriers. A bond is any contact within 0.45 Å of the covalent radii's sum that no third atom bridges at over 80°. Formation energies have the Fermi level at the method's own valence edge, and exchange atoms with hcp Mg. They leave out what the glass itself gained, where undoing the defect shows a gain. If the Mg held all the change, its formal valence would be the charge. An atom's spin or share is that in its Voronoi cell.", "charges_tried": ["+2", "+1", "0"], "site": "2 of 6", "place_angstrom": [10.92, 9.38, 4.17], "the_host_cells_atoms_by_number_of_bonds_in_r2scan": {"O": {"2": 39, "3": 36}, "Ta": {"5": 3, "6": 19, "7": 7, "8": 1}}, "structure_before_relaxing_made_from_the_r2scan_host": {"lattice_angstrom": [[10.972, 0.326, 0.178], [0.326, 10.692, 0.306], [0.178, 0.302, 11.403]], "positions_angstrom": {"O1": [9.12, 1.11, 5.41], "O2": [6.64, 9.66, 9.04], "O3": [6.94, 6.23, 7.43], "O4": [2.41, 11.3, 6.2], "O5": [-0.69, 6.85, 5.86], "O6": [0.71, 10.57, 8.87], "O7": [4.7, 2.61, 10.35], "O8": [5.0, 7.22, 8.99], "O9": [5.05, 10.96, 4.93], "O10": [4.13, 5.21, 5.41], "O11": [1.78, 2.2, 9.85], "O12": [7.24, 2.14, 0.61], "O13": [6.12, 8.64, 3.87], "O14": [2.3, 6.56, 7.61], "O15": [3.1, 6.68, 10.69], "O16": [1.21, -0.17, 0.06], "O17": [9.2, 5.9, 4.28], "O18": [11.85, 8.94, 10.78], "O19": [10.72, 2.73, 11.84], "O20": [6.11, 3.66, 3.48], "O21": [3.36, 7.73, 4.37], "O22": [10.75, 1.38, 3.61], "O23": [0.74, 7.41, 3.54], "O24": [1.09, 4.45, 0.43], "O25": [10.9, 8.22, 8.24], "O26": [6.83, 5.93, 4.72], "O27": [7.34, 10.65, 6.46], "O28": [9.76, 2.86, 9.66], "O29": [2.49, 4.42, 9.53], "O30": [5.36, 8.13, 11.57], "O31": [5.08, 6.54, 2.51], "O32": [4.83, 9.87, 7.11], "O33": [9.37, 0.71, 1.64], "O34": [8.5, 4.32, 6.14], "O35": [7.92, 8.31, 6.05], "O36": [9.06, 9.84, 4.25], "O37": [0.17, 4.16, 8.31], "O38": [1.68, 2.04, 1.8], "O39": [10.62, 2.53, 6.91], "O40": [9.73, 5.13, 11.0], "O41": [7.64, 4.14, 8.94], "O42": [5.32, 7.67, 6.09], "O43": [-1.21, 10.54, 10.7], "O44": [2.3, 7.06, 1.43], "O45": [9.37, 5.84, 7.84], "O46": [1.03, 5.11, 5.94], "O47": [9.27, 8.24, 10.52], "O48": [0.05, 4.51, 2.79], "O49": [8.17, 2.11, 7.61], "O50": [3.13, 0.96, 8.37], "O51": [4.05, 9.06, 2.14], "O52": [7.53, 6.54, 10.31], "O53": [1.52, 9.93, 2.88], "O54": [2.13, 5.14, 3.78], "O55": [3.35, 3.11, 3.4], "O56": [2.87, 3.1, 7.06], "O57": [10.34, 6.9, 1.13], "O58": [4.72, 1.64, 1.7], "O59": [1.23, 2.74, 4.7], "O60": [5.44, 5.37, 10.97], "O61": [3.26, 9.29, 9.56], "O62": [6.61, 10.23, 1.36], "O63": [3.38, 4.55, 1.39], "O64": [5.05, 10.72, 10.9], "O65": [4.38, 2.5, 5.35], "O66": [4.72, 4.62, 8.47], "O67": [7.19, 1.25, 9.94], "O68": [7.52, 7.62, 1.45], "O69": [7.94, 5.13, 1.75], "O70": [11.21, 10.17, 6.13], "O71": [0.66, 6.06, 9.71], "O72": [6.82, 1.14, 3.43], "O73": [8.72, 3.01, 3.49], "O74": [9.09, 10.19, 8.16], "O75": [5.35, 1.66, 7.69], "Ta76": [2.46, 8.34, 2.86], "Ta77": [4.45, 6.31, 12.17], "Ta78": [7.82, 4.61, 3.48], "Ta79": [5.12, 9.08, 9.89], "Ta80": [0.24, 5.82, 4.24], "Ta81": [0.33, 6.09, 7.58], "Ta82": [2.77, 3.79, 5.21], "Ta83": [5.98, 8.61, 1.94], "Ta84": [0.95, 6.64, -0.04], "Ta85": [8.39, 6.34, 6.15], "Ta86": [1.78, 3.88, 2.24], "Ta87": [0.42, 0.71, 1.55], "Ta88": [5.6, 1.16, 0.05], "Ta89": [11.29, 4.23, 10.46], "Ta90": [8.83, 1.56, -0.27], "Ta91": [9.37, 9.85, 6.15], "Ta92": [8.78, 6.74, 11.74], "Ta93": [8.68, 1.03, 3.46], "Ta94": [0.26, 1.14, 5.36], "Ta95": [10.26, 9.46, 9.58], "Ta96": [5.11, 2.06, 3.51], "Ta97": [3.45, 2.87, 8.94], "Ta98": [7.32, 11.47, 8.37], "Ta99": [3.45, 6.04, 8.92], "Ta100": [6.5, 5.53, 9.11], "Ta101": [6.09, 9.38, 5.7], "Ta102": [3.84, 0.93, 6.44], "Ta103": [4.97, 6.63, 4.59], "Ta104": [2.15, 10.82, 9.91], "Ta105": [9.28, 3.69, 7.79], "Mg106": [10.92, 9.38, 4.17]}}, "gap_in_hse06_ev": 4.84, "gap_in_r2scan_ev": 3.73, "levels": [{"charges": "+2/+1", "above_valence_edge_in_hse06_ev": 4.07, "below_conduction_edge_in_hse06_ev": 0.77, "above_valence_edge_in_r2scan_ev": 3.33, "notes_on_hse06": ["Here a carrier lies mainly on the film's atoms beyond the defect's first neighbours at charge +1, in a trap that the film has anyway or that the defect made."]}, {"charges": "+1/0", "above_valence_edge_in_hse06_ev": 4.25, "below_conduction_edge_in_hse06_ev": 0.6, "above_valence_edge_in_r2scan_ev": 3.41, "notes_on_hse06": ["Here a carrier lies mainly on the film's atoms beyond the defect's first neighbours at charge +1 and 0, in a trap that the film has anyway or that the defect made."]}], "states_in_hse06": [{"charge": "+2", "unpaired_electrons": 0, "lowest_of_the_charges_tried_at_fermi_levels": "below 4.07 eV", "formation_energy_in_r2scan_ev": -7.36, "correction_included_in_hse06_ev": 0.57, "bonds_of_the_added_Mg": "O at 1.91, O at 1.95, O at 1.95, O at 1.99, O at 2.45 Å", "unpaired_electrons_tried_in_either_method": [0], "starts": {"HSE06": 1, "r²SCAN": 7}, "largest_force_ev_per_angstrom": 0.023, "relaxed_positions_of_atoms_that_moved_over_0.15_angstrom": {"O22": [10.78, 1.18, 3.62], "O53": [1.41, 9.74, 2.75], "Ta76": [2.64, 8.32, 2.73], "Ta91": [9.18, 9.97, 6.31]}}, {"charge": "+1", "unpaired_electrons": 1, "carriers": "some trapped elsewhere in the film", "lowest_of_the_charges_tried_at_fermi_levels": "above 4.07 eV and below 4.25 eV", "formation_energy_in_r2scan_ev": -4.03, "correction_included_in_hse06_ev": 0.24, "bonds_of_the_added_Mg": "O at 1.90, O at 1.91, O at 1.96, O at 1.97 Å", "atoms_with_most_spin": [{"atom": "Ta91", "spin": 0.61, "from_the_added_atom_angstrom": 2.8, "bonds": "O at 1.99, O at 2.02, O at 2.03, O at 2.05, O at 2.10, O at 2.15 Å"}], "unpaired_electrons_tried_in_either_method": [1], "starts": {"HSE06": 2, "r²SCAN": 12}, "largest_force_ev_per_angstrom": 0.024, "relaxed_positions_of_atoms_that_moved_over_0.15_angstrom": {"O27": [7.21, 10.72, 6.54], "O36": [9.24, 9.85, 4.14], "O53": [1.39, 9.75, 2.82], "O74": [9.02, 10.21, 8.29], "Ta76": [2.64, 8.35, 2.72], "Ta91": [9.15, 9.98, 6.29], "Mg106": [11.08, 9.36, 4.31]}}, {"charge": "0", "unpaired_electrons": 0, "carriers": "some trapped elsewhere in the film", "lowest_of_the_charges_tried_at_fermi_levels": "above 4.25 eV", "formation_energy_in_r2scan_ev": -0.62, "bonds_of_the_added_Mg": "O at 1.88, O at 1.90, O at 1.92, O at 1.97 Å", "trapped_pairs": [{"what": "a pair of electrons", "mainly_on": [{"atom": "Ta91", "share": 0.33, "from_the_added_atom_angstrom": 2.9, "bonds": "O at 2.02, O at 2.03, O at 2.04, O at 2.06, O at 2.10, O at 2.13 Å"}, {"atom": "Ta93", "share": 0.2, "from_the_added_atom_angstrom": 3.3, "bonds": "O at 1.87, O at 1.95, O at 1.97, O at 2.06, O at 2.11, O at 2.20 Å"}]}], "other_minima": [{"uncorrected_energy_over_this_in_hse06_ev": 0.11, "unpaired_electrons": 2}], "unpaired_electrons_tried_in_either_method": [0, 2], "starts": {"HSE06": 2, "r²SCAN": 20}, "largest_force_ev_per_angstrom": 0.026, "relaxed_positions_of_atoms_that_moved_over_0.15_angstrom": {"O1": [9.07, 1.29, 5.43], "O27": [7.16, 10.72, 6.61], "O35": [7.86, 8.41, 5.94], "O36": [9.51, 9.74, 4.12], "O51": [4.14, 9.21, 2.05], "O53": [1.48, 9.79, 2.89], "Ta76": [2.68, 8.36, 2.7], "Ta91": [9.07, 10.02, 6.11], "Ta93": [8.59, 0.91, 3.58], "Mg106": [11.31, 9.35, 4.49]}}]}